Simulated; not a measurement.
{"formula": "Ca3SbP", "space_group": "Pnma", "property": "effective masses", "method": {"name": "r²SCAN+rVV10 without spin–orbit coupling or phonons, as the bare bands' conductivity masses, averaged over each edge's carriers at 300 K", "program": "The DFT code and BoltzTraP2 26.3.1", "known_error": "In our tests against HSE06 with spin–orbit coupling, r²SCAN's mean masses were 8% off for the electrons of 12 semiconductors and 13% off for the holes of nine, which were mostly too light."}, "notes": ["A carrier's mass is the harmonic mean over directions.", "The distance to the next band is the least at one k-point, among the states within 0.1 eV of the edge.", "Spin–orbit coupling on its heavy atoms can change the masses markedly.", "The remaining notes are on the crystal's structure and ground state.", "The gap in r²SCAN+rVV10 is typically 20 to 30% too narrow, by our tests."], "structure": {"cell": {"a": 7.785, "b": 10.532, "c": 7.404}, "sites": [["Ca", "4c", 0.047, 0.25, 0.1109], ["Ca", "8d", 0.1965, 0.056, 0.6935], ["Sb", "4c", 0.4332, 0.25, 0.9813], ["P", "4a", 0, 0, 0]], "relaxed_in": "r²SCAN+rVV10", "starting_structure": "a calculated one from the Alexandria database"}, "values": {"electron_mass_mₑ": 0.88, "electron_masses_by_direction_mₑ": {"along a": 0.7, "along c": 0.78, "along b": 1.4}, "electron_density_of_states_mass_mₑ": 0.87, "effective_density_of_conduction_states_at_300_K_per_cm3": 2e+19, "conduction_bottom_at": "Γ", "distance_to_the_next_conduction_band_eV": 0.13, "hole_mass_mₑ": 0.75, "hole_masses_by_direction_mₑ": {"along b": 0.44, "along a": 0.88, "along c": 1.7}, "hole_density_of_states_mass_mₑ": 0.8, "effective_density_of_valence_states_at_300_K_per_cm3": 1.8e+19, "valence_top_at": "Γ", "distance_to_the_next_valence_band_eV": 0.0}, "ground_state": {"method": "r²SCAN+rVV10", "program": "dft", "energy_above_hull_meV_per_atom": 0, "magnetic_order": "none"}, "run_times": {"this_property": ["r²SCAN+rVV10 single point with band energies, 6 runs (20 atoms, 3×3×3 k-mesh): from 14 s (bands at 26 k-points) to 39 s (bands at 320 k-points) on 16 vCPUs (AMD EPYC), summing to 3.1 min.", "BoltzTraP2, band interpolation and Boltzmann transport (20 atoms, 10 bands, 401 irreducible k-points): 8 s on 4 vCPUs (Intel Xeon).", "Together these used 51 vCPU-minutes."]}}